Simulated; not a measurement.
{"series": "on α-cristobalite SiO₂(101) with 4.9 single silanols per nm²: first GaL₃ binds at O–H and loses L as HL; and in this step NH₃ replaces the grafted group's L with NH₂, releasing HL", "what_changes": "the ligand L", "about": "These values are gathered from the members' own records, and the series may have further members that aren't given here. A pair of members is compared in the methods that have both. The methods disagree on it if two put it in opposite orders, each by more than any stated margin, and it's otherwise too close to tell if one is within that margin. Signs are counted likewise. A percentage is null where the mean size is within the margin. Agreement between methods doesn't show that they're right.", "quantities": [{"quantity": "the adsorption energy, in eV", "methods_and_checks": [{"for": ["Cl"], "about": "Plane-wave PAW DFT on slabs in VASP 6.6.1, with no zero-point terms. A learned potential proposed the structures, r²SCAN+rVV10 converged them, and any other method is a single point on those. This sort of step missed our check against measurements. Against 4 measured apparent activation energies, of silanes with silica's OH and of water with Al–CH₃, with zero-point terms added, r²SCAN+rVV10 was off by 0.27 eV on average (31% of their mean size), and too low in 2. On the same structures the error was 0.26 eV (30%) in HSE06-D3(BJ), 0.28 eV (33%) in rev-vdW-DF2, 0.48 eV (56%) in RPBE. Of 5 differences over 0.3 eV between those cases, r²SCAN+rVV10 had the right sign in 3, and was off by 0.45 eV (55%) on average. One reference was measured in supercritical CO₂, and one is our slope through two measured rates. No barrier of a metal precursor, or on a nitride, was checked. As a rough test of energies, one molecule's ligand exchanges in r²SCAN+rVV10 released this share of a whole cycle's measured heat, which includes the film's condensation: 72% for Al₂O₃. These checks, and any counts of repeated searches, are from calculations in our DFT code, another code. On our DFT code's structures for 81 cases, VASP's barriers and energies differed from that code's by a mean 0.016 eV in r²SCAN+rVV10 (1.4% of their mean size), by 0.009 eV or less in HSE06-D3(BJ) and RPBE (under 1%), and by 0.031 eV in rev-vdW-DF2 (3%). In the 38 quickest of 64 cases that were repeated whole, r²SCAN+rVV10's values differed by a median 0.013 eV (1%). But three of those searches ended with another path or site, and had values up to fourfold, or 1.5 eV, apart. RPBE has no dispersion term, so can put a state that dispersion binds, as it does a large adsorbed molecule, far too high. The methods' agreement is therefore also counted without it."}, {"for": ["NMe₂"], "about": "Plane-wave PAW DFT on slabs in VASP 6.6.1, with no zero-point terms. A learned potential proposed the structures, r²SCAN+rVV10 converged them, and any other method is a single point on those. This sort of step missed our check against measurements. Against 4 measured apparent activation energies, of silanes with silica's OH and of water with Al–CH₃, with zero-point terms added, r²SCAN+rVV10 was off by 0.27 eV on average (31% of their mean size), and too low in 2. On the same structures the error was 0.26 eV (30%) in HSE06-D3(BJ), 0.28 eV (33%) in rev-vdW-DF2, 0.48 eV (56%) in RPBE. Of 5 differences over 0.3 eV between those cases, r²SCAN+rVV10 had the right sign in 3, and was off by 0.45 eV (55%) on average. One reference was measured in supercritical CO₂, and one is our slope through two measured rates. No barrier of a metal precursor, or on a nitride, was checked. As a rough test of energies, one molecule's ligand exchanges in r²SCAN+rVV10 released this share of a whole cycle's measured heat, which includes the film's condensation: 72% for Al₂O₃. These checks, and any counts of repeated searches, are from calculations in our DFT code, another code. On our DFT code's structures for 81 cases, VASP's barriers and energies differed from that code's by a mean 0.016 eV in r²SCAN+rVV10 (1.4% of their mean size), by 0.009 eV or less in HSE06-D3(BJ) and RPBE (under 1%), and by 0.031 eV in rev-vdW-DF2 (3%). In the 38 quickest of 64 cases that were repeated whole, r²SCAN+rVV10's values differed by a median 0.013 eV (1%). But three of those searches ended with another path or site, and had values up to fourfold, or 1.5 eV, apart. RPBE has no dispersion term, so can put a state that dispersion binds, as it does a large adsorbed molecule, far too high. The methods' agreement is therefore also counted without it. A value “on a cluster” is a hybrid's on the slab, corrected to the named method on a cluster that is cut from it, and so isn't independent of that hybrid's."}], "members": [{"member": "Cl", "note": "Its own record lists a doubt. In its adsorbed state a bond of the surface's own has already changed.", "r²SCAN+rVV10": -1.25, "HSE06-D3(BJ)": -1.3, "rev-vdW-DF2": -1.18, "RPBE": -1.03}, {"member": "NMe₂", "note": "Its own record lists a doubt. In its adsorbed state a bond of the surface's own has already changed. Its path starts with one bond already parted, for which no saddle was located. Its largest rise ends at a product far above its lowest.", "r²SCAN+rVV10": -0.85, "CCSD(T) on a cluster": -0.85, "HSE06-D3(BJ)": -0.88, "rev-vdW-DF2": -0.78, "RPBE": -0.54, "ωB97M-V on a cluster": -0.86}], "agreement": {"margin": 0.03, "all methods but RPBE and CCSD(T) on a cluster and ωB97M-V on a cluster": {"on_each_member's_sign": {"agree": 2, "disagree": 0}, "on_each_pair's_order": {"agree": 1, "disagree": 0}}, "all methods": {"on_each_member's_sign": {"agree": 2, "disagree": 0}, "on_each_pair's_order": {"agree": 1, "disagree": 0}}, "HSE06-D3(BJ) against r²SCAN+rVV10": {"on_each_member's_sign": {"agree": 2, "disagree": 0}, "on_each_pair's_order": {"agree": 1, "disagree": 0}, "mean_difference": -0.04, "mean_absolute_difference_as_percent_of_the_mean_size": 3.8, "mean_absolute_difference_in_changes_between_members_as_percent_of_their_mean_size": 5.0}, "rev-vdW-DF2 against r²SCAN+rVV10": {"on_each_member's_sign": {"agree": 2, "disagree": 0}, "on_each_pair's_order": {"agree": 1, "disagree": 0}, "mean_difference": 0.07, "mean_absolute_difference_as_percent_of_the_mean_size": 6.7, "mean_absolute_difference_in_changes_between_members_as_percent_of_their_mean_size": 0.0}, "RPBE against r²SCAN+rVV10": {"on_each_member's_sign": {"agree": 2, "disagree": 0}, "on_each_pair's_order": {"agree": 1, "disagree": 0}, "mean_difference": 0.265, "mean_absolute_difference_as_percent_of_the_mean_size": 25.2, "mean_absolute_difference_in_changes_between_members_as_percent_of_their_mean_size": 22.5}}}, {"quantity": "the reaction energy, in eV", "methods_and_checks": [{"for": ["Cl"], "about": "Plane-wave PAW DFT on slabs in VASP 6.6.1, with no zero-point terms. A learned potential proposed the structures, r²SCAN+rVV10 converged them, and any other method is a single point on those. This sort of step missed our check against measurements. Against 4 measured apparent activation energies, of silanes with silica's OH and of water with Al–CH₃, with zero-point terms added, r²SCAN+rVV10 was off by 0.27 eV on average (31% of their mean size), and too low in 2. On the same structures the error was 0.26 eV (30%) in HSE06-D3(BJ), 0.28 eV (33%) in rev-vdW-DF2, 0.48 eV (56%) in RPBE. Of 5 differences over 0.3 eV between those cases, r²SCAN+rVV10 had the right sign in 3, and was off by 0.45 eV (55%) on average. One reference was measured in supercritical CO₂, and one is our slope through two measured rates. No barrier of a metal precursor, or on a nitride, was checked. As a rough test of energies, one molecule's ligand exchanges in r²SCAN+rVV10 released this share of a whole cycle's measured heat, which includes the film's condensation: 72% for Al₂O₃. These checks, and any counts of repeated searches, are from calculations in our DFT code, another code. On our DFT code's structures for 81 cases, VASP's barriers and energies differed from that code's by a mean 0.016 eV in r²SCAN+rVV10 (1.4% of their mean size), by 0.009 eV or less in HSE06-D3(BJ) and RPBE (under 1%), and by 0.031 eV in rev-vdW-DF2 (3%). In the 38 quickest of 64 cases that were repeated whole, r²SCAN+rVV10's values differed by a median 0.013 eV (1%). But three of those searches ended with another path or site, and had values up to fourfold, or 1.5 eV, apart. RPBE has no dispersion term, so can put a state that dispersion binds, as it does a large adsorbed molecule, far too high. The methods' agreement is therefore also counted without it."}, {"for": ["NMe₂"], "about": "Plane-wave PAW DFT on slabs in VASP 6.6.1, with no zero-point terms. A learned potential proposed the structures, r²SCAN+rVV10 converged them, and any other method is a single point on those. This sort of step missed our check against measurements. Against 4 measured apparent activation energies, of silanes with silica's OH and of water with Al–CH₃, with zero-point terms added, r²SCAN+rVV10 was off by 0.27 eV on average (31% of their mean size), and too low in 2. On the same structures the error was 0.26 eV (30%) in HSE06-D3(BJ), 0.28 eV (33%) in rev-vdW-DF2, 0.48 eV (56%) in RPBE. Of 5 differences over 0.3 eV between those cases, r²SCAN+rVV10 had the right sign in 3, and was off by 0.45 eV (55%) on average. One reference was measured in supercritical CO₂, and one is our slope through two measured rates. No barrier of a metal precursor, or on a nitride, was checked. As a rough test of energies, one molecule's ligand exchanges in r²SCAN+rVV10 released this share of a whole cycle's measured heat, which includes the film's condensation: 72% for Al₂O₃. These checks, and any counts of repeated searches, are from calculations in our DFT code, another code. On our DFT code's structures for 81 cases, VASP's barriers and energies differed from that code's by a mean 0.016 eV in r²SCAN+rVV10 (1.4% of their mean size), by 0.009 eV or less in HSE06-D3(BJ) and RPBE (under 1%), and by 0.031 eV in rev-vdW-DF2 (3%). In the 38 quickest of 64 cases that were repeated whole, r²SCAN+rVV10's values differed by a median 0.013 eV (1%). But three of those searches ended with another path or site, and had values up to fourfold, or 1.5 eV, apart. RPBE has no dispersion term, so can put a state that dispersion binds, as it does a large adsorbed molecule, far too high. The methods' agreement is therefore also counted without it. A value “on a cluster” is a hybrid's on the slab, corrected to the named method on a cluster that is cut from it, and so isn't independent of that hybrid's."}], "members": [{"member": "Cl", "note": "Its own record lists a doubt.", "r²SCAN+rVV10": 0.69, "HSE06-D3(BJ)": 0.71, "rev-vdW-DF2": 0.62, "RPBE": 0.69}, {"member": "NMe₂", "note": "Its own record lists a doubt. Its largest rise ends at a product far above its lowest.", "r²SCAN+rVV10": 0.02, "HSE06-D3(BJ)": -0.01, "rev-vdW-DF2": 0.04, "RPBE": -0.25}], "agreement": {"margin": 0.03, "all methods but RPBE": {"on_each_member's_sign": {"agree": 1, "disagree": 0, "too_close_to_tell": 1}, "on_each_pair's_order": {"agree": 1, "disagree": 0}}, "all methods": {"on_each_member's_sign": {"agree": 1, "disagree": 1}, "on_each_pair's_order": {"agree": 1, "disagree": 0}}, "HSE06-D3(BJ) against r²SCAN+rVV10": {"on_each_member's_sign": {"agree": 1, "disagree": 0, "too_close_to_tell": 1}, "on_each_pair's_order": {"agree": 1, "disagree": 0}, "mean_difference": -0.005, "mean_absolute_difference_as_percent_of_the_mean_size": 7.0, "mean_absolute_difference_in_changes_between_members_as_percent_of_their_mean_size": 7.5}, "rev-vdW-DF2 against r²SCAN+rVV10": {"on_each_member's_sign": {"agree": 1, "disagree": 0, "too_close_to_tell": 1}, "on_each_pair's_order": {"agree": 1, "disagree": 0}, "mean_difference": -0.025, "mean_absolute_difference_as_percent_of_the_mean_size": 12.7, "mean_absolute_difference_in_changes_between_members_as_percent_of_their_mean_size": 13.4}, "RPBE against r²SCAN+rVV10": {"on_each_member's_sign": {"agree": 1, "disagree": 0, "too_close_to_tell": 1}, "on_each_pair's_order": {"agree": 1, "disagree": 0}, "mean_difference": -0.135, "mean_absolute_difference_as_percent_of_the_mean_size": 38.0, "mean_absolute_difference_in_changes_between_members_as_percent_of_their_mean_size": 40.3}}}]}